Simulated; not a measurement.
{"formula": "CaHgPb", "space_group": "P6_3/mmc", "property": "surface energy and work function", "of": {"face": "(1 0 -1 0)", "termination": "HgPb, with 2 Ca at 1.44 Å beneath it as cut"}, "method": {"name": "r²SCAN on a slab", "program": "dft", "known_error": "In our r²SCAN tests, work functions were 0.2 eV too low on average and up to 0.7 (37 faces of 16 crystals), and five elements' mean surface energies within 21% of measurement; compounds' are untested."}, "notes": ["The surface stress is rough: in our test on one face of a metal, it went from 0.8 to 1.9 N/m with the mesh and the thickness.", "The cut breaks 10.1 Ca–Hg (3.50 Å), 10.1 Ca–Pb (3.50 Å) and 10.1 Hg–Pb (2.87 Å) bonds per nm², for the two new faces together.", "The slab is bare and stoichiometric. A learned potential (PET-OMat) chose its cut and starting positions, from which r²SCAN relaxed it, with its middle held. A reconstruction may have been missed, and no other thickness was tried.", "The values leave out spin–orbit coupling.", "The remaining notes are on the crystal's structure and ground state.", "A real form can lie above another if it is made at high pressure or temperature. DFT can also misrank two forms, as r²SCAN puts rutile above anatase, and hcp Co above bcc."], "caution": "Some of these results are doubtful; see the notes after them.", "structure": {"cell": {"a": 4.974, "c": 7.978}, "sites": [["Ca", "2a", 0, 0, 0], ["Hg", "2c", "1/3", "2/3", 0.25], ["Pb", "2d", "1/3", "2/3", 0.75]], "relaxed_in": "r²SCAN", "starting_structure": "a calculated one from the Materials Project", "slab": {"atoms": 24, "thickness_A": 17.2, "surface_cell": {"a": 4.97, "b": 7.98, "gamma": 90.0}}}, "values": {"surface_energy_J_per_m2": 0.64, "work_function_eV": 4.23, "tensile_surface_stress_averaged_over_directions_N_per_m": 2.1, "outer_atoms_move_out_from_slab_middle_A": {"Hg": 0.43, "Pb": 0.18}}, "ground_state": {"method": "r²SCAN", "program": "dft", "energy_above_hull_meV_per_atom": 96, "magnetic_order": "none"}, "notes_on_the_results": {"notes": ["Relaxed in a learned potential, the crystal itself gains a little by distorting, which may have lowered this surface energy by up to 0.04 J/m².", "Another cut of this face gives 0.46 J/m².", "The remaining notes are on the crystal's structure and ground state.", "The crystal lies 96 meV per atom above another structure of this formula, one built by analogy with a form of CaHgSn, in space group P6_3mc."]}, "run_times": {"this_property": ["The learned potential PET-OMat, first guess at the structure, which DFT may not use (6 atoms): 7 s on 4 vCPUs (Intel Xeon).", "The learned potential PET-OMat, screening and relaxations of candidate slabs, 4 runs (at most 112 atoms): from 46 s (1 face) to 5.2 min (13 faces) on 16 vCPUs, summing to 8.9 min.", "r²SCAN relaxation in a fixed cell, 5 runs (cell with vacuum): from 18 s (12 atoms, 64 k-points, 5 steps) to 86 s (48 atoms, 15 k-points, 7 steps) on 16 vCPUs (AMD EPYC), summing to 4.8 min.", "r²SCAN single point, 5 runs: from 18 s (12 atoms, 693 k-points) to 76 s (24 atoms, 77 k-points, cell with vacuum) on 16 vCPUs, summing to 4.0 min.", "r²SCAN single point, 4 runs: from 14 s (6 atoms, 1,089 k-points) to 50 s (6 atoms, 1,470 k-points) on 4 vCPUs (AMD EPYC), summing to 2.4 min.", "Together these used 4.9 vCPU-hours.", "These runs were for 5 cuts of its faces together."]}}